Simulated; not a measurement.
{"formula": "Bi2Se3", "space_group": "R-3m", "property": "point defect", "of": {"defect": "interstitial Se"}, "method": {"name": "r²SCAN+rVV10 supercell at one k-point, searched from several starting structures in PBEsol, corrected for its size, and set against HSE06's band edges, with the energies of the states that are stable or nearly so from a larger supercell of 95 atoms", "program": "VASP 6.6.1, with our DFT code for the band edges and the permittivity, and pydefect 0.10.1 for the correction", "known_error": "This sort of defect wasn't checked systematically, but donors' levels deeper than 0.1 eV were 0.4 eV from measured ones on average, and anion vacancies' 0.6 eV; formation energies were 0.5 eV off for Schottky and Frenkel pairs, nearly all in halides, and a like calculation of neutral oxygen vacancies was 0.8 eV off; those tests had no larger supercell."}, "notes": ["Charges from +4 to −2 were calculated, in a supercell of 50 atoms whose images lie 11.0 Å apart. There, at one mean-value k-point, away from Γ, VASP relaxed 33 defect structures with PBEsol, and then, with r²SCAN+rVV10, the best at each charge that the defect held. A relaxation stops, often at its first step in the second functional, once it is predicted to gain under 4 meV more in the first or 8 meV in the second, and that gain is counted. One that runs out of steps may have up to 50 meV left. The size correction (after Kumagai and Oba) uses a static permittivity of 14 to 81 by axis.", "Each charge's spin was chosen in PBEsol, at a k-point that splits degenerate levels, so a higher one may be the true one. Only its likeliest places were calculated, so a lower one may have been missed. Only the nearest neighbours are listed, so longer bonds may be left out.", "The remaining notes are on the crystal's structure and ground state.", "Without spin–orbit coupling, the gap in r²SCAN+rVV10 of a compound of Pb, Bi or Po can be far wider than the real one, as it is in PbTe and Bi₂Te₃.", "With spin–orbit coupling a gap in r²SCAN+rVV10 is usually too narrow, so it needn't be nearer the real one than the gap without."], "caution": "Some of these results are doubtful; see the notes after them.", "structure": {"cell": {"a": 4.144, "c": 29.345}, "sites": [["Bi", "6c", 0, 0, 0.3992], ["Se", "3a", 0, 0, 0], ["Se", "6c", 0, 0, 0.2145]], "relaxed_in": "r²SCAN+rVV10", "starting_structure": "a measured one from the Crystallography Open Database"}, "values": {"host_band_gap_eV": 0.82, "stable_charges": [2, 0], "transition_levels": [{"charges": "+2/0", "above_valence_band_eV": 0.2, "below_conduction_band_eV": 0.62}], "formation_energy_with_fermi_level_at_valence_band_top_eV": {"+4": 1.16, "+3": 1.39, "+2": 0.99, "+1": 1.4, "0": 1.41, "-2": 3.71}, "formation_energy_with_fermi_level_in_mid_gap_eV": 1.41, "growth_for_these_energies": {"favours_the_defect": "most", "chemical_potentials_from_elements_at_0_K_eV": {"Se": 0.0}, "in_equilibrium_with": ["elemental Se"]}, "opposite_growth": {"chemical_potentials_from_elements_at_0_K_eV": {"Se": -0.73}, "in_equilibrium_with": ["elemental Bi"], "adds_to_formation_energy_eV": 0.73}, "capture_of_a_carrier": {"charge_before": 2, "captures": "electron", "zero_phonon_line_eV": 0.42, "relaxation_energy_eV": 0.54, "mean_phonon_energy_meV": 15, "huang_rhys_factor": 34.6, "classical_barrier_to_nonradiative_capture_eV": 0.01, "emission_peak_if_radiative_eV": null, "emission_width_at_300_K_eV": null}}, "ground_state": {"method": "r²SCAN+rVV10", "program": "our DFT code", "energy_above_hull_meV_per_atom": 0, "magnetic_order": "none"}, "notes_on_the_results": {"notes": ["Aligned by the mean electrostatic potential, HSE06's valence-band top lies 0.16 eV below r²SCAN+rVV10's, and its conduction-band bottom 0.06 eV above r²SCAN+rVV10's, whose gap is 0.61 eV with the supercell's settings. Spin–orbit coupling is left out, and may narrow that gap by up to about 1 eV. Unless it is said below, a deep level stays put while those edges move, so its depth changes by that edge's shift.", "With r²SCAN+rVV10, VASP also relaxed the states that are stable or nearly so in a larger supercell, of 95 atoms whose images lie 14.3 Å apart, and corrected them likewise. That changed their energies by +0.48 eV at +4, +0.28 eV at +3, −0.07 eV at +2, −0.01 eV at +1 and 0.00 eV at 0. The results include those changes, while the structures, the relaxation that follows a capture and any other state's energy are the first cell's. Counting from the valence-band top, the first cell alone gave (+4/0) at 0.18 eV.", "The level (+2/0) takes more than one electron at once (negative U), and there the charge +1 lies 0.20 eV higher. No negative state was found to be stable in the gap (though the crossing (0/−2) lies only 0.33 eV inside the conduction band).", "At a charge of 0, it has 1 Se at 2.39 Å and 1 Bi at 2.70 Å, and one Se atom has moved 1.1 Å away from it. At a charge of +2, it has 2 Se at 2.32 to 2.45 Å, and one Se atom has moved 1.0 Å away from it.", "At a charge of +4 it or the atoms near it can rearrange, but the best such structure that was found misses being stable by 0.16 eV where it comes nearest: it has 6 Se at 2.69 Å.", "At a charge of +2 the defect can capture an electron from the conduction-band bottom, which frees 0.42 eV. The atoms then move, by 7.3 amu^½ Å in mass-weighted distance, and give 0.54 eV to phonons, which is more than that, so it gives off no light. Of that relaxation, 0.06 eV is the correction for the cell's size, mostly for the ions' polarisation beyond it. The motion and its forces are only those within the cell. By the forces that set off that motion, the phonons' mean energy is 15 meV, and so the Huang–Rhys factor is 35. The two states' parabolas cross 0.01 eV up, which is the classical barrier to capture without light. Any error in HSE06's gap passes into these energies. This capture is at the level (+2/+1), 0.41 eV above the valence-band top and 0.42 eV below the conduction-band bottom. That isn't among the levels above, since the state at a charge of +1 misses being stable by 0.20 eV where it comes nearest. In that state, with one unpaired electron and 40% of the atoms' spin on one Se, it has 1 Se at 2.30 Å and 1 Bi at 2.78 Å, and one Se atom has moved 1.0 Å away from it. Stiff modes rule the phonons' mean energy, so the Huang–Rhys factor is a lower bound. In our tests in GaN, this method's emission peaks were 0.15 to 0.9 eV too low.", "That near the valence-band top, and at so high a charge, (+2/0) may not lie in the gap at all, given the error of the correction for the cell's size."]}, "run_times": {"this_property": ["Our DFT code, r²SCAN single point, 2 runs (5 atoms): 5 s (100 k-points) and 8 s (338 k-points) on 4 vCPUs (AMD EPYC).", "Our DFT code, r²SCAN single point with band energies, 3 runs (5 atoms): from 4 s (121 k-points, bands at 4 k-points) to 13 s (200 k-points, bands at 104 k-points) on 4 vCPUs (AMD EPYC), summing to 25 s.", "Our DFT code, HSE06 single point with band energies (5 atoms, 121 k-points, bands at 4 k-points): 66 s on 16 vCPUs (AMD EPYC).", "Our DFT code, r²SCAN DFPT Γ-point phonons, permittivity and Born charges with their ground state (5 atoms, 338 k-points, further k-points of its own for the field's response): 59 s on 16 vCPUs (AMD EPYC).", "pydefect, finite-size charge corrections, 37 runs: 2 to 4 s each on 4 vCPUs, summing to 91 s.", "Its runs, timed or not, include those on the perfect crystal, and any on an element, but not those behind its hull of competing phases."]}}